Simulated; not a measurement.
{"formula": "La2Rh3Sn5", "space_group": "Cmc2_1", "property": "orbital make-up of the electronic states", "method": {"name": "r²SCAN, with Löwdin's projections of the states", "program": "our DFT code", "known_error": "In our tests on 61 crystals, our DFT code and VASP agreed within 0.05 eV on a centre and 1 point on a share nine times in ten, but another choice of orbitals often changes a share by 10 to 60% of itself, and typically moves a centre by 0.1 eV, or by 0.3 for an early metal's d and 0.7 for a metal's p."}, "notes": ["Our DFT code projects the states on free atoms' orbitals, made orthogonal by Löwdin's method, and our own script averages over energy, so counts and shares are approximate.", "A shell's centre is the mean energy of the middle 80% of its filled states, over all its element's atoms, and its marks are the means around their 10% and 90% points. Its count includes its share of the bonds, so a formally empty shell has one too.", "Energies are from the Fermi level, and states are counted down to −12 eV, or −17 for La 5d, Sn 5s and Sn 5p. A shell may have gaps between its marks, so its centre is a mean and needn't be a level. Weight in a distant band can pull a mark far out, and the centre too.", "Densities of states are of both spins, and are converged to about 5%, except beside narrow peaks and in dips. Those at the Fermi level are averaged over about 0.1 eV, so beside a steep edge they take in its tail.", "The rest of the states lies in shells that aren't named, such as most elements' outer s, or in no orbital, as between the atoms. Most metals' empty p shells aren't projected on, so their neighbours' counts and shares take in part of that weight.", "The d shell of La is wide enough to take in part of the neighbours' states, so its weight in the filled states and at the Fermi level can be too high.", "The f shell of La is empty in the free atom, so its count is mixed in from other states, and its weight in the filled states and at the Fermi level depends much on the projection.", "These states are calculated without spin–orbit coupling, which would split Sn 5p."], "structure": {"cell": {"a": 4.547, "b": 26.775, "c": 7.322}, "sites": [["La", "4a", 0, 0.0261, 0], ["La", "4a", 0, 0.3276, 0.0335], ["Rh", "4a", 0, 0.1065, 0.7529], ["Rh", "4a", 0, 0.2766, 0.543], ["Rh", "4a", 0, 0.4478, 0.7828], ["Sn", "4a", 0, 0.0957, 0.3806], ["Sn", "4a", 0, 0.2057, 0.8349], ["Sn", "4a", 0, 0.2108, 0.2498], ["Sn", "4a", 0, 0.3771, 0.5021], ["Sn", "4a", 0, 0.4512, 0.1629]], "relaxed_in": "r²SCAN", "starting_structure": "a calculated one from the Alexandria database"}, "values": {"filled_shells": {"La 5d": {"electrons_per_atom": 2.3, "centre_eV": -2.61, "lower_mark_eV": -7.3, "upper_mark_eV": -0.4}, "La 4f": {"electrons_per_atom": 0.2, "centre_eV": -1.69, "lower_mark_eV": -4.4, "upper_mark_eV": -0.3}, "Rh 4d": {"electrons_per_atom": 8.4, "centre_eV": -2.35, "lower_mark_eV": -4.0, "upper_mark_eV": -1.0}, "Sn 5s": {"electrons_per_atom": 1.4, "centre_eV": -7.5, "lower_mark_eV": -9.4, "upper_mark_eV": -3.1}, "Sn 5p": {"electrons_per_atom": 2.5, "centre_eV": -2.94, "lower_mark_eV": -6.4, "upper_mark_eV": -0.6}}, "states_at_the_fermi_level_per_eV_per_atom": 0.52, "mean_states_per_eV_per_atom_in_ranges_from_the_fermi_level": {"−1.5 to 0 eV": 0.69, "−0.3 to 0 eV": 0.52, "0 to 0.3 eV": 0.43, "0 to 1.5 eV": 0.36}, "shares_at_the_fermi_level_percent": {"Sn 5p": 39, "Rh 4d": 24, "La 5d": 21, "Sn 5s": 5, "La 4f": 3, "the rest": 7}, "states_at_the_fermi_level_per_eV_per_atom_of_its_element": {"La 5d": 0.56, "La 4f": 0.091, "Rh 4d": 0.42, "Sn 5s": 0.057, "Sn 5p": 0.41}}, "ground_state": {"method": "r²SCAN", "program": "our DFT code", "energy_above_hull_meV_per_atom": 13, "magnetic_order": "none"}, "notes_on_the_results": {"notes": ["Within 1.5 eV of the Fermi level the density of states, per eV and atom and averaged over about 0.1 eV, is highest (0.89) at −1.35 eV. Within 1.5 eV of the Fermi level it is lowest (0.18) at +0.90 eV.", "The remaining notes are on the crystal's structure and ground state.", "The crystal lies 13 meV per atom above another structure of this formula, a measured one (COD 1523037) in space group Ibam."]}, "run_times": {"this_property": ["Our DFT code, r²SCAN single point with density of states (20 atoms, 320 k-points, 2,025-point k-mesh for the density of states): 6.9 min on 16 vCPUs (Intel Xeon)."]}}